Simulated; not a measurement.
{"formula": "CrTeS", "space_group": "P3m1", "property": "magnetic ground state among collinear orders", "method": {"name": "r²SCAN+rVV10", "program": "dft", "known_error": "On metals of V to Ni other than oxides and halides in our tests, it told rightly whether a magnet has a net moment or is an antiferromagnet in 82 of 96, made strong magnets' net moments 14% too large on average, and gave moments to 13 of 22 that have no magnetic order. Its competing phases and elements may have used any of our builds. Put on one zero, their energies agreed within 0.13 meV per atom in nine of ten, but about one magnetic run in fifty ended in another state."}, "notes": ["The moments are spins alone, and a site's is that within a sphere whose radius is about 0.4 of its atom's shortest bond.", "The values with spin–orbit coupling rest on a further run, with no atom moved and the spins started along c. All the others leave it out.", "The polarisation is averaged over about 0.1 eV.", "Moments that are too large can reverse the polarisation's sign, as they do in iron.", "In our tests, without rVV10, r²SCAN made most magnetic metals' net moments too large, a few by over half. A weak moment can be several times too large, and even a large one may not be real.", "Without a U, r²SCAN+rVV10 can turn an insulating sulfide or selenide with moments into a metal, as r²SCAN did GaV₄S₈ in our tests, though most such metals had no gap in HSE06 either.", "r²SCAN's large moments on Cr made several metals' volumes over 5% too large in our tests."], "caution": "Some of these results are doubtful; see the notes after them.", "values": {"magnetic_order": "ferromagnetic", "kind_of_order_is_decided_in_this_method": true, "net_moment_μB_per_formula_unit": 2.55, "magnetisation_T": 0.45, "site_moments_μB": {"Cr": 2.61, "Te": -0.16, "S": -0.13}, "spin_polarisation_at_fermi_level_percent": 43, "with_spin_orbit": {"sizes_of_spin_moments_μB": {"Cr": 2.62, "Te": 0.16}, "net_spin_moment_μB_per_formula_unit": 2.58}, "without_it_on_the_same_k_points": {"sizes_of_spin_moments_μB": {"Cr": 2.62, "Te": 0.16}, "net_spin_moment_μB_per_formula_unit": 2.57}, "list_of_orders": [{"order": "parallel spins", "energy_meV_per_magnetic_atom": 0}, {"order": "spins opposed in none of the Cr–Cr pairs at 3.48 Å and all at 6.26 Å", "energy_meV_per_magnetic_atom": 14.3}, {"order": "spins opposed in 1/3 of the Cr–Cr pairs at 3.48 Å and all at 6.26 Å", "energy_meV_per_magnetic_atom": 52}, {"order": "spins opposed in 1/3 of the Cr–Cr pairs at 3.48 Å and none at 6.26 Å", "energy_meV_per_magnetic_atom": 54}]}, "structure": {"cell": {"a": 3.476, "c": 6.317}, "sites": [["Cr", "1a", 0, 0, 0], ["Te", "1b", "1/3", "2/3", 0.304], ["S", "1c", "2/3", "1/3", 0.8152]], "relaxed_in": "r²SCAN+rVV10", "starting_structure": "a calculated one from the Alexandria database"}, "ground_state": {"method": "r²SCAN+rVV10", "program": "dft", "energy_above_hull_meV_per_atom": 114}, "notes_on_the_results": {"notes": ["By their coarse meshes of k-points, the list's energies can be several meV off.", "This is the lowest state found from nine collinear starts. The list's distances and energies, per Cr, are from rougher runs with fewer k-points, on the structure relaxed from parallel spins. With the two compared states relaxed and with the full k-points, the best other state lies 8.8 meV per Cr higher. The list leaves out further states, from +74 up."]}}